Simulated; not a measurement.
{"series": "In on As's site in different crystals", "what_changes": "the host, in order of its band gap", "about": "These values are gathered from the members' own records, and the series may have further members that aren't given here. A pair of members is compared in the methods that have both. The methods disagree on it if two put it in opposite orders, each by more than any stated margin, and it's otherwise too close to tell if one is within that margin. Signs are counted likewise. A percentage is null where the mean size is within the margin. Agreement between methods doesn't show that they're right.", "quantities": [{"quantity": "formation energy from the elements at 0 K, with the Fermi level in mid-gap, in eV", "methods_and_checks": ["The guest comes from its element at 0 K, and any atom that it replaces returns to its own, so no compound limits their chemical potentials. The Fermi level is in the middle of HSE06's gap, and each method has its own lowest charge there. The elements have r²SCAN's structures and magnetic orders in each method, but for weak moments and moves worth under 0.05 eV, and any change that r²SCAN found in a larger supercell is added in each. Unless it's noted otherwise, the r²SCAN and rev-vdW-DF2 values are VASP's, shifted by our DFT code's difference from it on single points in r²SCAN. The HSE06 value comes from the same code and supercells as its levels, with no dispersion forces. The rev-vdW-DF2 value comes from single points in VASP on r²SCAN's structures and spins, at each charge within 0.5 eV of the lowest in r²SCAN. HSE06's and rev-vdW-DF2's formation energies haven't been checked against measurements."], "members": [{"member": "As2Te3 (C2/m)", "r²SCAN+rVV10": -0.83, "HSE06": -0.82, "rev-vdW-DF2": -0.45}, {"member": "As2Se3 (C2/m)", "r²SCAN+rVV10": -1.34, "rev-vdW-DF2": -0.79}, {"member": "As2Se3 (P2_1/c)", "r²SCAN+rVV10": -0.56, "HSE06": -0.51, "rev-vdW-DF2": -0.24}], "agreement": {"margin": 0.1, "all methods": {"on_each_member's_sign": {"agree": 3, "disagree": 0}, "on_each_pair's_order": {"agree": 3, "disagree": 0}}, "rev-vdW-DF2 against r²SCAN+rVV10": {"on_each_member's_sign": {"agree": 3, "disagree": 0}, "on_each_pair's_order": {"agree": 3, "disagree": 0}, "mean_difference": 0.417, "mean_absolute_difference_as_percent_of_the_mean_size": 45.8, "mean_absolute_difference_in_changes_between_members_as_percent_of_their_mean_size": 29.5}, "HSE06 against r²SCAN+rVV10": {"on_each_member's_sign": {"agree": 2, "disagree": 0}, "on_each_pair's_order": {"agree": 1, "disagree": 0}, "mean_difference": 0.03, "mean_absolute_difference_as_percent_of_the_mean_size": 4.3, "mean_absolute_difference_in_changes_between_members_as_percent_of_their_mean_size": 14.8}}}]}